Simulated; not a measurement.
{"formula": "NaPtAlO4", "space_group": "Imma", "property": "spin–orbit splittings at the band edges", "method": {"name": "r²SCAN with spin–orbit coupling", "program": "dft", "known_error": "In our tests on 11 semiconductors with no atom heavier than tellurium, r²SCAN's split-off energies were typically 5% under the measured ones (in Carrier and Wei, arXiv:cond-mat/0403409), while its gaps are usually too narrow, and its spin splittings have had only one test against measurement (Sakano et al., arXiv:1205.3005)."}, "notes": ["The bands, and so the gap, were made self-consistent with spin–orbit coupling, with no atom moved.", "The crystal has an inversion, which with time reversal keeps every level twofold, so no band's spins are split.", "Coordinates of k are in the reciprocal axes of the conventional cell.", "The remaining notes are on the crystal's structure and ground state.", "In our tests on compounds of Rh, Ir, Pd, Pt or Au with oxygen or a halogen, the gap in r²SCAN was typically 30 to 50% narrower than HSE06's, which may itself be too wide."], "structure": {"cell": {"a": 5.771, "b": 6.319, "c": 8.535}, "sites": [["Na", "4e", 0, 0.25, 0.6465], ["Pt", "4a", 0, 0, 0], ["Al", "4c", 0.25, 0.25, 0.25], ["O", "8h", 0, 0.0512, 0.2369], ["O", "8i", 0.2206, 0.25, 0.0238]], "relaxed_in": "r²SCAN", "starting_structure": "a calculated one from the Alexandria database"}, "values": {"r²SCAN_gap_without_the_coupling_eV": 2.34, "r²SCAN_gap_with_the_coupling_eV": 2.29, "valence_top_at": "zone-boundary point k = (0, 0, 1)", "conduction_bottom_at": "zone-boundary point k = (0, 0, 1)", "valence_spin_splitting_meV": 0, "valence_spin_splitting_coefficient_α_eV_Å": 0, "conduction_spin_splitting_meV": 0, "conduction_spin_splitting_coefficient_α_eV_Å": 0}, "ground_state": {"method": "r²SCAN", "program": "dft", "energy_above_hull_meV_per_atom": 0, "magnetic_order": "none"}, "notes_on_the_results": {"notes": ["Without the coupling, neither edge is a threefold level that lies clear of the other bands, so no split-off energy is given."]}, "run_times": {"this_property": ["r²SCAN+SOC single point with band energies (14 atoms, 4×4×4 k-mesh, with a search for the band edges over many further k-points): 6 s on 16 vCPUs (AMD EPYC)."]}}